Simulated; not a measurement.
{"formula": "CuMg2IrO6", "space_group": "P2_1/c", "property": "a calculation that gave no result", "of": {"calculation": "magnetocrystalline anisotropy", "settings": {"functional": "r2SCAN", "self-consistent": false}}, "method": {"name": "magnetocrystalline anisotropy, for the crystal as relaxed in r²SCAN+U (U = 3 eV on Cu)", "program": "dft"}, "notes": ["The remaining notes are on the crystal's structure and ground state.", "The ground state's two gaps alone don't show whether spin–orbit coupling has inverted the bands.", "The magnetic orders were compared without spin–orbit coupling, which is strong on Ir, and can change which is lowest.", "r²SCAN+U can choose the wrong magnetic order, or give one to a crystal that really has none.", "Where Cu is beyond divalent, the gap and the moments can be false: r²SCAN with a U gave both to LaCuO₃, whose films are paramagnetic metals (Wang et al., arXiv:2504.07369, 2025)."], "caution": "The crystal's structure or ground state is in some doubt; see the notes after the results.", "structure": {"cell": {"a": 4.849, "b": 5.119, "c": 9.607, "beta": 119.59}, "sites": [["Cu", "2a", 0, 0, 0], ["Mg", "4e", 0.204, 0.0659, 0.7438], ["Ir", "2d", 0.5, 0, 0.5], ["O", "4e", 0.1251, 0.2031, 0.4286], ["O", "4e", 0.2032, 0.7044, 0.401], ["O", "4e", 0.4638, 0.0882, 0.2981]], "relaxed_in": "r²SCAN+U (U = 3 eV on Cu)", "starting_structure": "a calculated one from the Materials Project"}, "ground_state": {"method": "r²SCAN+U", "program": "dft", "energy_above_hull_meV_per_atom": 47, "magnetic_order": "antiferromagnetic"}, "notes_on_the_results": {"notes": ["The anisotropy is not settled, since second variation couldn't be solved, and self-consistent runs alone aren't made for an order of so low a symmetry. The finest k-mesh has 72 points, with a smearing of 0.05 eV.", "The remaining notes are on the crystal's structure and ground state.", "The crystal has moments on Ir, which has no U, and in our tests on such compounds so narrow a gap in r²SCAN+U was typically a seventh of HSE06's."]}, "run_times": {"this_calculation": ["r²SCAN single point with force-theorem magnetic anisotropy, stopped by an error (20 atoms, 72 k-points, spin-polarised): 51 s on 16 vCPUs (AMD EPYC).", "r²SCAN single point (20 atoms, 72 k-points, spin-polarised): 32 s on 16 vCPUs (AMD EPYC).", "pymatgen, Ewald sums of magnetic dipoles: 1 s on 4 vCPUs (Intel Xeon).", "Together these used 22 vCPU-minutes."]}}